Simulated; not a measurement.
{"formula": "Sr2Pd4GeSb3", "space_group": "P-4m2", "property": "relaxed structure and formation energy", "method": {"name": "r²SCAN", "program": "dft", "known_error": "On compounds other than oxides and halides in our tests, it missed measured formation enthalpies by 0.06 eV per atom and volumes by 1.6% on average. Its competing phases and elements may have used any of our builds. Put on one zero, their energies agreed within 0.13 meV per atom in nine of ten, but about one magnetic run in fifty ended in another state."}, "notes": ["A learned potential took the relaxation's first steps, and DFT finished it. No distortion of lower symmetry was looked for, except any that an order of spins or orbitals brings, so the crystal may be unstable against one.", "The values with spin–orbit coupling rest on a further run, with no atom moved. All the others leave it out.", "The hull is built from a list of measured and predicted phases of these elements, in the same method. Most of those were relaxed by a learned potential and then loosely by DFT, which in a few left the potential's cell as it was.", "In our tests the cohesive energies of 22 transition metals missed by 0.4 eV per atom on average, and a compound carries its elements' errors in proportion.", "The states at the Fermi level are averaged over about 0.1 eV.", "A label such as Pd1 counts that element's sites, in the structure's order.", "Our list of phases has no other structure of this formula, so none was compared."], "structure": {"cell": {"a": 4.587, "c": 10.71}, "sites": [["Sr", "2g", 0, 0.5, 0.25], ["Pd", "1a", 0, 0, 0], ["Pd", "1b", 0.5, 0.5, 0], ["Pd", "2g", 0, 0.5, 0.6217], ["Ge", "1c", 0.5, 0.5, 0.5], ["Sb", "1d", 0, 0, 0.5], ["Sb", "2g", 0, 0.5, 0.8695]], "relaxed_in": "r²SCAN", "before_relaxation": {"source": "a calculated one from the Alexandria database", "space_group": "P-4m2", "cell": {"a": 4.618, "c": 10.774}, "sites": [["Sr", "2g", 0, 0.5, 0.2486], ["Pd", "1a", 0, 0, 0], ["Pd", "1b", 0.5, 0.5, 0], ["Pd", "2g", 0, 0.5, 0.623], ["Ge", "1c", 0.5, 0.5, 0.5], ["Sb", "1d", 0, 0, 0.5], ["Sb", "2g", 0, 0.5, 0.8692]]}}, "values": {"formation_energy_eV_per_atom": -0.799, "energy_above_hull_meV_per_atom": 6, "cohesive_energy_eV_per_atom": 3.95, "band_gap_eV": 0.0, "states_at_fermi_level_per_eV_per_atom": 0.52, "unenhanced_sommerfeld_coefficient_mJ_per_K2_per_mol_of_atoms": 1.24, "density_g_per_cm3": 7.66, "volume_Å3_per_atom": 22.53, "magnetic_order": "none", "formation_energy_with_spin_orbit_eV_per_atom": -0.794, "band_gap_with_spin_orbit_eV": 0.0, "states_at_fermi_level_with_spin_orbit_per_eV_per_atom": 0.53, "dimensions_of_bonding": 3, "is_polar": false, "nearest_neighbours_Å": {"Pd–Ge": 2.64, "Pd–Sb": 2.64, "Sr–Sb": 3.49}, "neighbours": {"Sr": "6 Sb (4 at 3.49 and 2 at 3.53 Å), 8 Pd (4 at 3.52 and 4 at 3.53 Å) and 2 Ge at 3.53 Å [1 more Sb at 4.07 Å]", "Pd1 and Pd2": "4 Sb at 2.69 Å, 4 Pd at 3.24 Å and 4 Sr at 3.53 Å", "Pd3": "2 Ge at 2.64 Å, 3 Sb (2 at 2.64 and 1 at 2.65 Å) and 4 Sr at 3.52 Å", "Ge": "4 Pd at 2.64 Å, 4 Sb at 3.24 Å and 4 Sr at 3.53 Å", "Sb1": "4 Pd at 2.64 Å, 4 Ge at 3.24 Å and 4 Sr at 3.53 Å", "Sb2": "5 Pd (1 at 2.65 and 4 at 2.69 Å) and 4 Sr at 3.49 Å [1 more Sr at 4.07 Å]"}, "lowest_mixture_of_other_formulas": [{"formula": "SrPd2Sb2", "space_group": "P4/nmm", "share_of_atoms": 0.5, "formation_energy_eV_per_atom": -0.828, "structure_is_from": "the Materials Project"}, {"formula": "Pd2Ge", "space_group": "P-62m", "share_of_atoms": 0.3, "formation_energy_eV_per_atom": -0.522, "structure_is_from": "the Materials Project"}, {"formula": "SrSb", "space_group": "P-62m", "share_of_atoms": 0.2, "formation_energy_eV_per_atom": -1.17, "structure_is_by_analogy": true}], "energy_above_that_mixture_meV_per_atom": 6}, "notes_on_the_results": {"notes": ["The formation energy is relative to fcc Sr (ferromagnetic in r²SCAN, unlike the real metal; the moments lower that metal by about 8 meV per Sr atom), fcc Pd (ferromagnetic in r²SCAN, unlike the real metal; the moments lower that metal by about 10 meV per Pd atom), diamond Ge and rhombohedral Sb.", "No lower state came from starting with parallel or opposed spins."]}, "run_times": {"relaxation_and_ground_state": ["The learned potential PET-MAD, first guess at the structure, which DFT may not use (10 atoms): 22 s on 4 vCPUs (AMD EPYC).", "r²SCAN single point, 8 runs: from 8 s (10 atoms, 144 k-points, light settings) to 61 s (20 atoms, 72 k-points, spin-polarised, light settings) on 4 vCPUs (AMD EPYC), summing to 3.0 min.", "r²SCAN single point, 2 runs (20 atoms, 72 k-points, spin-polarised, light settings): 21 to 35 s each on 16 vCPUs.", "r²SCAN relaxation (10 atoms, 192 k-points, 5 steps): 12 s on 16 vCPUs (AMD EPYC).", "r²SCAN single point with band energies (10 atoms, 196 k-points, bands at 121 k-points): 16 s on 16 vCPUs (AMD EPYC).", "r²SCAN single point with density of states (10 atoms, 147 k-points, 1,176-point k-mesh for the density of states): 15 s on 16 vCPUs (AMD EPYC).", "r²SCAN+SOC single point with density of states (10 atoms, 147 k-points, 1,176-point k-mesh for the density of states): 49 s on 16 vCPUs (AMD EPYC).", "Together these used 53 vCPU-minutes."]}}